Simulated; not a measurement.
{"formula": "Ni14GaSn", "space_group": "P4/mmm", "property": "electric field gradients and quadrupole couplings", "method": {"name": "r²SCAN", "program": "our DFT code", "known_error": "In our tests on 74 crystals, none a known magnet or with a U, 83 quadrupole couplings lay typically 10% from the measured ones, but small ones can be far off, and in four salts with nearly degenerate d orbitals Fe's Mössbauer splittings were mostly 1.6 to 3 times too large."}, "notes": ["The gradients are for atoms at rest. Vzz is the tensor's principal value of largest size. A coupling is the size of eQVzz/h, for the isotope's tabulated quadrupole moment Q (Stone, IAEA, INDC(NDS)-0833, 2021). A site's number counts its element's sites in the structure's order.", "Spin–orbit coupling is left out, which can move the gradients at and beside Sn. In our tests it moved some heavy elements' by next to nothing, and Bi's in Bi₂Se₃ by over half.", "The gradients are those of the magnetic state, whose order, uneven filling of the orbitals or slight distortion can give a site a gradient or an asymmetry that the structure's symmetry forbids. Where it makes a site's atoms differ, the largest is given. An NQR line leaves out the hyperfine field of that order, which would split it.", "The remaining notes are on the crystal's structure and ground state.", "r²SCAN can give a metal moments that are too large, or that the real one lacks, and can choose the wrong order."], "caution": "Some of these results are doubtful; see the notes after them.", "structure": {"cell": {"a": 5.041, "c": 7.065}, "sites": [["Ni", "1a", 0, 0, 0], ["Ni", "1c", 0.5, 0.5, 0], ["Ni", "2e", 0, 0.5, 0.5], ["Ni", "2f", 0, 0.5, 0], ["Ni", "8r", 0.2458, 0.2458, 0.2378], ["Ga", "1b", 0, 0, 0.5], ["Sn", "1d", 0.5, 0.5, 0.5]], "relaxed_in": "r²SCAN", "starting_structure": "a calculated one from the Alexandria database"}, "values": {"sites": {"Ni1": {"Vzz_1e21_V_per_m2": 1.34, "asymmetry": 0.0, "isotope": "61Ni", "quadrupole_coupling_size_MHz": 5.25, "highest_NQR_line_MHz": 2.63}, "Ni2": {"Vzz_1e21_V_per_m2": 2.72, "asymmetry": 0.0, "isotope": "61Ni", "quadrupole_coupling_size_MHz": 10.6, "highest_NQR_line_MHz": 5.32}, "Ni3": {"Vzz_1e21_V_per_m2": -2.25, "asymmetry": 0.23, "isotope": "61Ni", "quadrupole_coupling_size_MHz": 8.82, "highest_NQR_line_MHz": 4.45}, "Ni4": {"Vzz_1e21_V_per_m2": 0.82, "asymmetry": 0.13, "isotope": "61Ni", "quadrupole_coupling_size_MHz": 3.23, "highest_NQR_line_MHz": 1.62}, "Ni5": {"Vzz_1e21_V_per_m2": 0.61, "asymmetry": 0.14, "isotope": "61Ni", "quadrupole_coupling_size_MHz": 2.38, "highest_NQR_line_MHz": 1.19}, "Ga": {"Vzz_1e21_V_per_m2": -0.61, "asymmetry": 0.0, "Vzz_axis": "along c", "isotope": "69Ga", "quadrupole_coupling_size_MHz": 2.5, "highest_NQR_line_MHz": 1.25}, "Sn": {"Vzz_1e21_V_per_m2": 2.09, "asymmetry": 0.0}}}, "ground_state": {"method": "r²SCAN", "program": "our DFT code", "energy_above_hull_meV_per_atom": 42, "magnetic_order": "ferromagnetic", "kind_of_order_is_decided_in_this_method": false}, "notes_on_the_results": {"notes": ["At Ga, a coarser mesh of k-points changes the gradient by 6%.", "By Löwdin's projections, Ga's p orbital along the axis of Vzz holds 0.95 electrons, and the two across it 0.89 each on average. These counts move charge from anions to cations, so they compare only between sites with like neighbours, and to about 0.03 electron. In our tests an imbalance of under 0.2 electron followed the gradient poorly.", "The gradient at Ni1, Ni2, Ni3, Ni4 and Ni5 is less sure than the known error says. In our repeats of gradients over 0.3 × 10²¹ V/m² that passed our other checks, our DFT code's and VASP's sizes differed by over a quarter at 17 of 48 sites of Ni and 12 of 44 of Ir, against 4% of all others.", "At Ni1, Ni2, Ni3, Ni4, Ni5 and Sn, a coarser mesh of k-points may change the gradient by up to a quarter, or by 0.04 × 10²¹ V/m² where it is small.", "The remaining notes are on the crystal's structure and ground state.", "The magnetic order is undecided, since the lowest states are too close to rank with confidence."]}, "run_times": {"this_property": ["Our DFT code, r²SCAN single point with electric field gradients, 2 runs (16 atoms, spin-polarised): 50 s (490 k-points) and 68 s (972 k-points) on 16 vCPUs (AMD EPYC).", "Our DFT code, r²SCAN single point (16 atoms, 1,176 k-points, spin-polarised): 2.9 min on 16 vCPUs (Intel Xeon).", "Together these used 77 vCPU-minutes."]}}